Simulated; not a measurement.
{"formula": "MgZn4S5", "space_group": "P3m1", "property": "point defect", "of": {"defect": "Ni on Mg's site", "site": ["Mg", "1a", 0, 0, 0]}, "method": {"name": "r²SCAN supercell at one k-point, searched from several starting structures in PBEsol, corrected for its size, and set against HSE06's band edges", "program": "VASP 6.6.1, with our DFT code for the band edges and the permittivity, and pydefect 0.10.1 for the correction", "known_error": "Twenty-nine levels of Ti to Cu, nearly all in tetrahedral semiconductors, were 0.2 eV from measured ones on average, but both in gaps of over 3.5 eV were 0.8 too high; formation energies were 0.5 eV off for Schottky and Frenkel pairs, nearly all in halides, and a like calculation of neutral oxygen vacancies was 0.8 eV off."}, "notes": ["An electron that might trap itself beside it wasn't sought. Only the nearest neighbours are listed, so longer bonds may be left out.", "The remaining notes are on the crystal's structure and ground state.", "The gap in r²SCAN is typically 20 to 30% too narrow, by our tests."], "caution": "Some of these results are doubtful; see the notes after them.", "values": {"stable_charges": null, "transition_levels": null, "formation_energy_with_fermi_level_at_valence_band_top_eV": null, "formation_energy_with_fermi_level_in_mid_gap_eV": null}, "structure": {"cell": {"a": 3.844, "c": 31.549}, "sites": [["Mg", "1a", 0, 0, 0], ["Mg", "1a", 0, 0, 0.2048], ["Zn", "1a", 0, 0, 0.4055], ["Zn", "1a", 0, 0, 0.6023], ["Zn", "1a", 0, 0, 0.7991], ["Zn", "1b", "1/3", "2/3", 0.1022], ["Zn", "1b", "1/3", "2/3", 0.3071], ["Zn", "1b", "1/3", "2/3", 0.5039], ["Zn", "1b", "1/3", "2/3", 0.7007], ["Zn", "1b", "1/3", "2/3", 0.8974], ["S", "1a", 0, 0, 0.1269], ["S", "1a", 0, 0, 0.3313], ["S", "1a", 0, 0, 0.5281], ["S", "1a", 0, 0, 0.725], ["S", "1a", 0, 0, 0.9221], ["S", "1b", "1/3", "2/3", 0.0283], ["S", "1b", "1/3", "2/3", 0.2331], ["S", "1b", "1/3", "2/3", 0.4297], ["S", "1b", "1/3", "2/3", 0.6266], ["S", "1b", "1/3", "2/3", 0.8233]], "relaxed_in": "r²SCAN", "starting_structure": "a calculated one from the Alexandria database"}, "ground_state": {"method": "r²SCAN", "program": "our DFT code", "energy_above_hull_meV_per_atom": 18, "magnetic_order": "none"}, "notes_on_the_results": {"notes": ["Charges from +2 to −2 were calculated, in a supercell of 180 atoms whose images lie 11.5 Å apart. There, at one mean-value k-point, away from Γ, VASP relaxed 27 defect structures with PBEsol, and then, with r²SCAN, the best at each charge that the defect held. A relaxation stops, often at its first step in the second functional, once it is predicted to gain under 4 meV more in the first or 8 meV in the second, and that gain is counted. One that runs out of steps may have up to 50 meV left. The size correction (after Kumagai and Oba) uses a static permittivity of 8.0 to 8.2 by axis. Of two sites it is on the one that is lowest at a charge of 0, by 0.00 eV in PBEsol. Its other charges were started only there, and on another site its levels may differ.", "The band edges are HSE06's, by our DFT code, 3.5 eV apart. Aligned by the mean electrostatic potential, HSE06's valence-band top lies 0.46 eV below r²SCAN's, and its conduction-band bottom 0.18 eV above r²SCAN's, whose gap is 2.81 eV with the supercell's settings. Unless it is said below, a deep level stays put while those edges move, so its depth changes by that edge's shift.", "The defect's levels aren't settled, since at a charge of −2 a run didn't finish or didn't settle.", "The study goes on without counting those runs of the defect, so none of the numbers below is settled. As the Fermi level rises through the gap, the defect's charge goes from +1 to 0, then −1. (+1/0) lies 0.42 eV above the valence-band top and 3.03 eV below the conduction-band bottom. (0/−1) lies 2.41 eV above the valence-band top and 1.04 eV below the conduction-band bottom.", "At a charge of 0, with two unpaired electrons and 83% of the atoms' spin on one Ni, it has 4 S at 2.28 to 2.33 Å, where Mg had 4 S at 2.39 to 2.46 Å. At a charge of −1, with one unpaired electron and 92% of the atoms' spin on one Ni, it has 4 S at 2.28 Å, where Mg had 4 S at 2.39 to 2.46 Å. At a charge of +1, with three unpaired electrons and 62% of the atoms' spin on one Ni, it has 4 S at 2.24 to 2.29 Å, where Mg had 4 S at 2.39 to 2.46 Å.", "Formation energy, not settled: 0.31 eV with the Fermi level in mid-gap (−0.11 eV at the valence-band top and −0.73 eV at the conduction-band bottom), under the conditions of growth that favour the defect most, with chemical potentials, counted from the elements at 0 K, of −0.21 eV for Ni and −2.60 eV for Mg, in equilibrium with solid MgS from the Materials Project and solid NiS. Where the energy is below zero, the defect would form until it had moved the Fermi level. These energies put the crystal 18 meV per atom above its competing phases of other formulas, which is within the functional's error, so it is taken as level with them, which narrows the chemical potentials' range or fixes them.", "At a charge of −1 the defect can capture a hole from the valence-band top, which frees 2.41 eV. Its luminescence isn't settled, since its levels aren't, so these numbers are only for information. The atoms then move, by 1.9 amu^½ Å in mass-weighted distance, and give 0.25 eV to phonons, so the emission peaks at 2.16 eV. Of that relaxation, 0.04 eV is the correction for the cell's size, mostly for the ions' polarisation beyond it. The motion and its forces are only those within the cell. By the forces that set off that motion, the phonons' mean energy is 39 meV, and so the Huang–Rhys factor is 6.4. That makes the band 0.23 eV wide at half its height in the cold, and 0.29 eV at 300 K. The two states' parabolas cross 4.7 eV up, which is the classical barrier to capture without light. Any error in HSE06's gap passes into these energies.", "At a charge of +2 and −2 at least one starting structure didn't settle, or rearranged the whole cell, and is left out. Where Ni has a partly filled d or f shell, its levels are less sure, since r²SCAN misplaces such a shell."]}, "run_times": {"this_property": ["Our DFT code, r²SCAN single point (20 atoms, 36 k-points): 17 s on 4 vCPUs (AMD EPYC).", "Our DFT code, HSE06 single point (20 atoms, 36 k-points): 94 s on 16 vCPUs (AMD EPYC).", "Our DFT code, r²SCAN single point with band energies (20 atoms, 64 k-points, bands at 4 k-points): 37 s on 4 vCPUs (AMD EPYC).", "Our DFT code, r²SCAN DFPT Γ-point phonons, permittivity and Born charges with their ground state (20 atoms, 49 k-points, further k-points of its own for the field's response): 2.1 min on 16 vCPUs (AMD EPYC).", "pydefect, finite-size charge corrections, 20 runs: 2 to 5 s each on 4 vCPUs, summing to 77 s.", "Its runs, timed or not, include those on the perfect crystal, and any on an element, but not those behind its hull of competing phases."]}}